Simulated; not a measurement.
{"material": "Ni(111) on SrMoO₄(112) (scheelite structure)", "family": "metal films on oxides and halides", "design": {"metal": "Ni(111)", "substrate": "SrMoO4(112)"}, "interface": "Ni(111) on SrMoO₄(112) (scheelite structure)", "metal_structure": "fcc", "model": "A clean film on a clean face, at 0 K. It is strained to a common cell with at least six of its atoms to a layer, and never to a smaller one or a multiple of that, even where the two lattices match, so it usually meets the face at many different sites. The work of adhesion is the work to part them, or twice the metal's surface energy if that is less. The contact angle follows from it by the Young–Dupré equation.", "method": "r²SCAN+rVV10 with PAW at 450 eV, in the DFT code. The learned potential PET-MAD searched for the face's reconstruction and the film's placing, and DFT relaxed the lowest that it found, with the ceramic's lower half held and the film's outer layers rigid. There is no dipole correction. Each material's crystal and surface energy, and an insulator's band edges, were calculated once beforehand, and aren't among this design's timed runs.", "check_against_measurements": {"summary": "The work of adhesion was compared with published wetting, mostly read at second hand (Harding 1970, Ogino 1973, Li 1992, Gladkikh 2015, and others). Nearly all is of liquid drops, whose works were divided by 0.78, the median ratio of the liquids' measured tensions to the calculated surface energies. On 46 pairs, changes were 0.73 J/m² off, against 0.84 for predicting none, but changes of substrate alone were no better than predicting none, and Fe, Co and Ni on silica came out about 1 J/m² too low. So the least change is supported only for a change of metal. A single contact angle, fitted to all pairs, does better, at 0.60. Pairs that reacted in the laboratory were left out, though some are allowed here, such as Ti on MgO. The angle was not scored, and the height and the barrier are unchecked. Three pairs that were found later, on Y₂O₃ and BaTiO₃, were missed by 0.4 to 0.6 J/m², and leave those figures nearly as they are. Only 16 of the listed crystals were compared, so the rest are unchecked, as are films of Sb, Bi and compounds.", "properties": {"work of adhesion": {"bar": "missed, with an error in a change of 0.73 J/m² where at most 0.45 was allowed, and 73% of signs right where 80% were needed", "least_change_taken_as_resolved": "0.8 J/m²"}}, "failed": {"a work of adhesion's change between two substrates": "an error in a change of 0.68 J/m², against a bar of 0.45 and 0.60 for predicting no change"}}, "warnings": ["A barrier below about 1 eV may be no barrier at all, since r²SCAN's Fermi level stops near its own conduction edge, which lies up to 0.8 eV below HSE06's.", "The pair was screened for reactions by a potential with no spin, which can miss this metal's.", "There is no Hubbard U, and no spin unless the metal is a magnet, so electrons that pass to the oxide's cations are poorly described."], "work_of_adhesion_J_per_m2": 0.96, "work_to_part_J_per_m2": 0.96, "work_to_part_before_sides_relax_J_per_m2": 1.25, "work_to_part_by_PET_MAD_J_per_m2": 0.72, "given_back_as_sides_relax_J_per_m2": {"film": 0.1, "ceramic": 0.19}, "contact_angle_degrees": 128, "metal_surface_energy_J_per_m2": 2.47, "ceramic_surface_energy_mean_of_both_faces_J_per_m2": 0.75, "first_layer_above_highest_ceramic_atom_angstrom": 1.33, "first_layer_to_nearest_ceramic_atom": {"Ni–O": {"least_angstrom": 1.97, "mean_angstrom": 2.56, "film_atoms": 20, "film_atoms_near_the_least": 11, "near_means_within_angstrom": 0.35}, "Ni–Sr": {"least_angstrom": 3.02, "mean_angstrom": 3.67, "film_atoms": 20, "film_atoms_near_the_least": 5, "near_means_within_angstrom": 0.35}, "Ni–Mo": {"least_angstrom": 2.99, "mean_angstrom": 3.72, "film_atoms": 20, "film_atoms_near_the_least": 7, "near_means_within_angstrom": 0.35}}, "in_the_top_angstrom_of_a_cell_of_the_bare_face": "2 O", "area_angstrom2": 107.5, "film_principal_strains": [0.0661, -0.0306], "angle_as_laid_between_film_shortest_in_plane_bond_and_face_shortest_repeat_degrees": 8.8, "k_mesh": [3, 3, 1], "electron_barrier_with_HSE06_edges_eV": 0.98, "ceramic_HSE06_gap_on_its_mesh_eV": 5.23, "barrier_range_over_the_middle_atoms_eV": 0.59, "barrier_definition": "The bulk's HSE06 conduction edge, lined up on the electrostatic potential at the slab's middle atoms, less the slab's r²SCAN+rVV10 Fermi level. The range is the span of those atoms' line-ups. That span is between single sites of a thin, relaxed slab, and isn't the mean's error. In 173 test designs the innermost atoms alone moved the mean by at most about 0.25 eV.", "bulk_HSE06_and_r2SCAN_edges_seconds_on_16_CPUs": 236, "crystals": ["SrMoO₄ is indexed in I41/a, with a = 5.385 Å, c = 11.894 Å, as DFT relaxed it. It started from the Crystallography Open Database's entry 4001303, which PET-MAD relaxed first."], "structure_relaxed_by_PET_MAD": {"cell_angstrom": [[-7.615, 7.061, 0.0], [-7.615, -7.061, 0.0], [0.0, 0.0, 27.927]], "elements": ["O", "O", "O", "O", "O", "O", "O", "O", "Sr", "Sr", "Mo", "Mo", "Sr", "Sr", "Mo", "Mo", "O", "O", "O", "O", "O", "O", "O", "O", "O", "O", "O", "O", "O", "O", "O", "O", "Mo", "Mo", "Sr", "Sr", "Sr", "Sr", "Mo", "Mo", "O", "O", "O", "O", "O", "O", "O", "O", "O", "O", "O", "O", "O", "O", "O", "O", "Sr", "Sr", "Mo", "Mo", "Sr", "Sr", "Mo", "Mo", "O", "O", "O", "O", "O", "O", "O", "O", "Ni", "Ni", "Ni", "Ni", "Ni", "Ni", "Ni", "Ni", "Ni", "Ni", "Ni", "Ni", "Ni", "Ni", "Ni", "Ni", "Ni", "Ni", "Ni", "Ni", "Ni", "Ni", "Ni", "Ni", "Ni", "Ni", "Ni", "Ni", "Ni", "Ni", "Ni", "Ni", "Ni", "Ni", "Ni", "Ni", "Ni", "Ni", "Ni", "Ni", "Ni", "Ni", "Ni", "Ni", "Ni", "Ni", "Ni", "Ni", "Ni", "Ni", "Ni", "Ni", "Ni", "Ni", "Ni", "Ni", "Ni", "Ni", "Ni", "Ni", "Ni", "Ni", "Ni", "Ni", "Ni", "Ni", "Ni", "Ni", "Ni", "Ni", "Ni", "Ni", "Ni", "Ni", "Ni", "Ni", "Ni", "Ni", "Ni", "Ni"], "positions_angstrom": [[-9.287, -0.771, 5.5], [-1.672, -0.771, 5.5], [-8.986, -4.62, 6.338], [-8.986, 2.441, 6.338], [-7.15, 4.608, 6.568], [-7.15, -2.454, 6.568], [-6.095, 1.98, 6.823], [-6.095, -5.081, 6.823], [-3.707, 2.868, 7.239], [-11.322, 2.868, 7.239], [-9.571, -0.568, 7.163], [-1.956, -0.568, 7.163], [-13.449, -0.481, 7.258], [-5.834, -0.481, 7.258], [-7.544, -4.057, 7.159], [-7.544, 3.004, 7.159], [-3.451, 0.44, 7.301], [-11.066, 0.44, 7.301], [-10.024, -2.161, 7.852], [-2.409, -2.161, 7.852], [-0.489, 0.089, 7.988], [-8.104, 0.089, 7.988], [-5.3, 4.401, 8.649], [-5.3, -2.66, 8.649], [-7.912, -4.037, 8.914], [-7.912, 3.024, 8.914], [-5.249, 0.282, 9.538], [-12.864, 0.282, 9.538], [-3.442, 2.499, 9.692], [-11.057, 2.499, 9.692], [-9.989, -0.118, 10.152], [-2.374, -0.118, 10.152], [-5.711, 4.433, 10.372], [-5.711, -2.628, 10.372], [-7.615, -6.159, 10.372], [-7.615, 0.902, 10.372], [-9.519, -2.629, 10.372], [-9.519, 4.433, 10.372], [-3.808, 0.902, 10.372], [-11.423, 0.902, 10.372], [-7.146, 5.458, 10.698], [-7.143, -1.608, 10.704], [-6.047, 2.83, 11.066], [-6.049, -4.225, 11.073], [-11.874, -2.021, 11.196], [-4.272, -2.023, 11.222], [-9.122, -4.743, 11.934], [-9.287, 2.333, 12.035], [-4.133, 0.937, 12.128], [-11.793, 0.92, 12.118], [-9.036, -1.786, 12.824], [-9.088, 5.166, 12.755], [-7.099, 0.443, 12.788], [-14.775, 0.402, 12.876], [-6.098, 4.814, 13.289], [-6.069, -2.198, 13.388], [-11.37, -1.258, 13.56], [-3.734, -1.157, 13.585], [-9.488, -4.743, 13.667], [-9.666, 2.387, 13.763], [-5.728, 2.394, 13.581], [-5.724, -4.68, 13.568], [-7.498, -1.148, 13.453], [-7.562, 5.82, 13.414], [-10.964, -3.757, 13.852], [-11.08, 3.464, 14.181], [-2.146, 0.677, 14.347], [-10.156, 0.787, 14.421], [-8.002, -4.098, 14.464], [-8.137, 2.885, 14.573], [-7.667, -0.759, 15.22], [-7.835, 5.855, 15.209], [-23.656, 0.426, 16.598], [-20.971, -2.774, 16.578], [-21.322, -0.249, 16.454], [-21.697, 2.215, 16.622], [-18.724, -3.495, 16.265], [-19.112, -1.037, 16.61], [-19.507, 1.458, 16.546], [-19.853, 3.939, 16.566], [-16.348, -4.157, 16.431], [-16.833, -1.7, 16.518], [-17.27, 0.775, 16.356], [-17.626, 3.227, 16.58], [-25.627, -1.432, 16.64], [-14.474, -2.377, 16.552], [-14.861, 0.133, 16.508], [-22.913, -4.458, 16.362], [-23.321, -2.082, 16.576], [-20.217, -7.702, 16.552], [-20.623, -5.263, 16.575], [-18.338, -6.037, 16.326], [-24.226, -0.883, 18.523], [-21.577, -4.085, 18.458], [-21.921, -1.583, 18.485], [-22.309, 0.884, 18.508], [-19.235, -4.738, 18.402], [-19.641, -2.336, 18.486], [-20.045, 0.157, 18.476], [-20.396, 2.647, 18.514], [-16.977, -5.456, 18.416], [-17.385, -3.009, 18.394], [-17.724, -0.504, 18.463], [-18.122, 1.911, 18.474], [-18.513, 4.396, 18.534], [-15.09, -3.691, 18.488], [-15.461, -1.221, 18.503], [-15.85, 1.266, 18.394], [-23.835, -3.348, 18.46], [-13.17, -1.941, 18.495], [-21.186, -6.539, 18.495], [-18.877, -7.175, 18.464], [-24.757, -2.195, 20.426], [-22.092, -5.373, 20.426], [-22.473, -2.901, 20.426], [-22.853, -0.43, 20.426], [-19.807, -6.079, 20.426], [-20.188, -3.608, 20.426], [-20.569, -1.136, 20.426], [-20.95, 1.335, 20.426], [-17.523, -6.785, 20.426], [-17.904, -4.314, 20.426], [-18.284, -1.842, 20.426], [-18.665, 0.629, 20.426], [-19.046, 3.101, 20.426], [-15.619, -5.02, 20.426], [-16.0, -2.548, 20.426], [-16.381, -0.077, 20.426], [-16.761, 2.394, 20.426], [-13.715, -3.254, 20.426], [-14.096, -0.783, 20.426], [-11.812, -1.489, 20.426], [-23.742, 0.629, 22.427], [-21.076, -2.548, 22.427], [-21.457, -0.077, 22.427], [-21.838, 2.394, 22.427], [-18.792, -3.254, 22.427], [-19.173, -0.783, 22.427], [-19.554, 1.688, 22.427], [-19.934, 4.16, 22.427], [-16.508, -3.961, 22.427], [-16.888, -1.489, 22.427], [-17.269, 0.982, 22.427], [-17.65, 3.454, 22.427], [-25.646, -1.136, 22.427], [-14.604, -2.195, 22.427], [-14.984, 0.276, 22.427], [-22.98, -4.314, 22.427], [-23.361, -1.842, 22.427], [-20.315, -7.491, 22.427], [-20.696, -5.02, 22.427], [-18.411, -5.726, 22.427]]}, "structure_relaxed_by_DFT": {"cell_angstrom": [[-7.615, 7.061, 0.0], [-7.615, -7.061, 0.0], [0.0, 0.0, 27.927]], "elements": ["O", "O", "O", "O", "O", "O", "O", "O", "Sr", "Sr", "Mo", "Mo", "Sr", "Sr", "Mo", "Mo", "O", "O", "O", "O", "O", "O", "O", "O", "O", "O", "O", "O", "O", "O", "O", "O", "Mo", "Mo", "Sr", "Sr", "Sr", "Sr", "Mo", "Mo", "O", "O", "O", "O", "O", "O", "O", "O", "O", "O", "O", "O", "O", "O", "O", "O", "Sr", "Sr", "Mo", "Mo", "Sr", "Sr", "Mo", "Mo", "O", "O", "O", "O", "O", "O", "O", "O", "Ni", "Ni", "Ni", "Ni", "Ni", "Ni", "Ni", "Ni", "Ni", "Ni", "Ni", "Ni", "Ni", "Ni", "Ni", "Ni", "Ni", "Ni", "Ni", "Ni", "Ni", "Ni", "Ni", "Ni", "Ni", "Ni", "Ni", "Ni", "Ni", "Ni", "Ni", "Ni", "Ni", "Ni", "Ni", "Ni", "Ni", "Ni", "Ni", "Ni", "Ni", "Ni", "Ni", "Ni", "Ni", "Ni", "Ni", "Ni", "Ni", "Ni", "Ni", "Ni", "Ni", "Ni", "Ni", "Ni", "Ni", "Ni", "Ni", "Ni", "Ni", "Ni", "Ni", "Ni", "Ni", "Ni", "Ni", "Ni", "Ni", "Ni", "Ni", "Ni", "Ni", "Ni", "Ni", "Ni", "Ni", "Ni", "Ni", "Ni"], "positions_angstrom": [[-9.287, -0.771, 5.5], [-1.672, -0.771, 5.5], [-8.986, -4.62, 6.338], [-8.986, 2.441, 6.338], [-7.15, 4.608, 6.568], [-7.15, -2.454, 6.568], [-6.095, 1.98, 6.823], [-6.095, -5.081, 6.823], [-3.707, 2.868, 7.239], [-11.322, 2.868, 7.239], [-9.571, -0.568, 7.163], [-1.956, -0.568, 7.163], [-13.449, -0.481, 7.258], [-5.834, -0.481, 7.258], [-7.544, -4.057, 7.159], [-7.544, 3.004, 7.159], [-3.451, 0.44, 7.301], [-11.066, 0.44, 7.301], [-10.024, -2.161, 7.852], [-2.409, -2.161, 7.852], [-0.489, 0.089, 7.988], [-8.104, 0.089, 7.988], [-5.3, 4.401, 8.649], [-5.3, -2.66, 8.649], [-7.912, -4.037, 8.914], [-7.912, 3.024, 8.914], [-5.249, 0.282, 9.538], [-12.864, 0.282, 9.538], [-3.442, 2.499, 9.692], [-11.057, 2.499, 9.692], [-9.989, -0.118, 10.152], [-2.374, -0.118, 10.152], [-5.711, 4.433, 10.372], [-5.711, -2.628, 10.372], [-7.615, -6.159, 10.372], [-7.615, 0.902, 10.372], [-9.519, -2.629, 10.372], [-9.519, 4.433, 10.372], [-3.808, 0.902, 10.372], [-11.423, 0.902, 10.372], [-7.151, 5.459, 10.635], [-7.148, -1.606, 10.655], [-6.039, 2.824, 11.039], [-6.041, -4.232, 11.049], [-11.88, -2.001, 11.186], [-4.277, -2.004, 11.206], [-9.113, -4.742, 11.84], [-9.235, 2.322, 11.918], [-4.134, 0.952, 12.118], [-11.784, 0.946, 12.11], [-9.057, -1.734, 12.767], [-9.102, 5.223, 12.684], [-7.07, 0.457, 12.767], [-14.746, 0.408, 12.836], [-6.124, 4.813, 13.224], [-6.096, -2.204, 13.328], [-11.382, -1.244, 13.582], [-3.749, -1.159, 13.585], [-9.494, -4.747, 13.578], [-9.663, 2.379, 13.645], [-5.731, 2.416, 13.588], [-5.732, -4.668, 13.577], [-7.51, -1.134, 13.421], [-7.577, 5.834, 13.382], [-10.95, -3.743, 13.779], [-11.064, 3.457, 14.02], [-2.146, 0.686, 14.266], [-10.115, 0.801, 14.351], [-8.035, -4.103, 14.401], [-8.192, 2.921, 14.507], [-7.656, -0.75, 15.184], [-7.87, 5.844, 15.16], [-23.679, 0.419, 16.591], [-20.989, -2.78, 16.569], [-21.327, -0.236, 16.443], [-21.722, 2.224, 16.612], [-18.734, -3.469, 16.305], [-19.133, -1.014, 16.601], [-19.518, 1.479, 16.564], [-19.878, 3.956, 16.563], [-16.381, -4.155, 16.444], [-16.856, -1.684, 16.523], [-17.277, 0.794, 16.359], [-17.645, 3.245, 16.584], [-25.643, -1.405, 16.634], [-14.506, -2.369, 16.561], [-14.885, 0.113, 16.511], [-22.941, -4.47, 16.358], [-23.346, -2.089, 16.549], [-20.228, -7.675, 16.558], [-20.642, -5.259, 16.568], [-18.334, -5.981, 16.344], [-24.226, -0.899, 18.53], [-21.57, -4.09, 18.459], [-21.932, -1.59, 18.482], [-22.317, 0.868, 18.516], [-19.249, -4.762, 18.429], [-19.653, -2.335, 18.491], [-20.058, 0.147, 18.487], [-20.402, 2.641, 18.528], [-16.982, -5.478, 18.436], [-17.376, -3.02, 18.424], [-17.737, -0.526, 18.477], [-18.124, 1.903, 18.485], [-18.513, 4.383, 18.546], [-15.082, -3.716, 18.494], [-15.468, -1.236, 18.514], [-15.846, 1.244, 18.419], [-23.837, -3.358, 18.471], [-13.178, -1.951, 18.496], [-21.188, -6.555, 18.504], [-18.878, -7.203, 18.482], [-24.753, -2.225, 20.456], [-22.088, -5.402, 20.456], [-22.469, -2.931, 20.456], [-22.85, -0.46, 20.456], [-19.804, -6.108, 20.456], [-20.184, -3.637, 20.456], [-20.565, -1.166, 20.456], [-20.946, 1.306, 20.456], [-17.519, -6.815, 20.456], [-17.9, -4.343, 20.456], [-18.28, -1.872, 20.456], [-18.661, 0.6, 20.456], [-19.042, 3.071, 20.456], [-15.615, -5.049, 20.456], [-15.996, -2.578, 20.456], [-16.377, -0.106, 20.456], [-16.758, 2.365, 20.456], [-13.711, -3.284, 20.456], [-14.092, -0.812, 20.456], [-11.808, -1.519, 20.456], [-23.738, 0.6, 22.457], [-21.073, -2.578, 22.457], [-21.453, -0.106, 22.457], [-21.834, 2.365, 22.457], [-18.788, -3.284, 22.457], [-19.169, -0.813, 22.457], [-19.55, 1.659, 22.457], [-19.93, 4.13, 22.457], [-16.504, -3.99, 22.457], [-16.884, -1.519, 22.457], [-17.265, 0.953, 22.457], [-17.646, 3.424, 22.457], [-25.642, -1.166, 22.457], [-14.6, -2.225, 22.457], [-14.981, 0.247, 22.457], [-22.976, -4.343, 22.457], [-23.357, -1.872, 22.457], [-20.311, -7.521, 22.457], [-20.692, -5.049, 22.457], [-18.407, -5.756, 22.457]]}, "run_times": ["search of a film's placings with PET-MAD (152 atoms): 211 s on 16 vCPUs (AMD EPYC).", "r²SCAN+rVV10 relaxation of a slab (152 atoms): 1,057 s on 60 vCPUs (Intel Xeon).", "r²SCAN+rVV10 relaxation of a slab, 4 runs (72 to 80 atoms): 113 to 829 s each on 16 vCPUs (AMD EPYC, Intel Xeon).", "r²SCAN+rVV10 levels of a slab (152 atoms): 342 s on 60 vCPUs (AMD EPYC)."]}